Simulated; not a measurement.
{"formula": "TiCoPt6", "space_group": "P4/mmm", "property": "relaxed structure and formation energy", "method": {"name": "r²SCAN", "program": "our DFT code", "known_error": "On magnetic metals in our tests, it missed measured formation enthalpies by 0.08 eV per atom and volumes by 2% on average. Its competing phases and elements may have used any of our builds. Put on one zero, their energies agreed within 0.13 meV per atom in nine of ten, but about one magnetic run in fifty ended in another state."}, "notes": ["A learned potential took the relaxation's first steps, and DFT finished it. No distortion of lower symmetry was looked for, except any that an order of spins or orbitals brings, so the crystal may be unstable against one.", "The values with spin–orbit coupling rest on a further run, with no atom moved and the spins started along c. All the others leave it out. In our tests on six compounds, our DFT code and VASP differed by 0.01 eV per atom on average in the coupling's effect on the formation energy.", "The hull is built from a list of measured and predicted phases of these elements, in the same method. Most of those were relaxed by a learned potential and then loosely by DFT, which in a few left the potential's cell as it was.", "In our tests the cohesive energies of 22 transition metals missed by 0.4 eV per atom on average, and a compound carries its elements' errors in proportion.", "The states at the Fermi level are averaged over about 0.1 eV.", "A label such as Pt1 counts that element's sites, in the structure's order.", "The formation energy is relative to ω-Ti (lower in r²SCAN than its usual form), ferromagnetic fcc Co (lower in r²SCAN than its usual form) and fcc Pt.", "Our list of phases has no other structure of this formula, so none was compared.", "r²SCAN puts the magnetic metals Cr, Fe and Co too low in energy beside many of their compounds, so one that has been made can seem unstable, most of all where that element is among its competing phases. In our tests, the formation energies of CoSb, Co₂P, Zr₂Co, HfCo₂, FeGe, FeSi and Cr₃Si lay about 0.1 to 0.2 eV per atom above measured ones, but those of Pt's alloys with Cr or Fe (CrPt₃, FePt, FePt₃ and Fe₃Pt) lay about as far below.", "r²SCAN can give a metal moments that are too large, or that the real one lacks, and can choose the wrong order."], "structure": {"cell": {"a": 5.519, "c": 3.883}, "sites": [["Ti", "1a", 0, 0, 0], ["Co", "1c", 0.5, 0.5, 0], ["Pt", "2f", 0, 0.5, 0], ["Pt", "4k", 0.2488, 0.2488, 0.5]], "relaxed_in": "r²SCAN", "before_relaxation": {"source": "a calculated one from the Alexandria database", "space_group": "P4/mmm", "cell": {"a": 5.551, "c": 3.904}, "sites": [["Ti", "1a", 0, 0, 0], ["Co", "1c", 0.5, 0.5, 0], ["Pt", "2f", 0, 0.5, 0], ["Pt", "4k", 0.2496, 0.2496, 0.5]]}}, "values": {"formation_energy_eV_per_atom": -0.545, "energy_above_hull_meV_per_atom": 0, "cohesive_energy_eV_per_atom": 5.98, "band_gap_eV": 0.0, "states_at_fermi_level_per_eV_per_atom": 0.72, "unenhanced_sommerfeld_coefficient_mJ_per_K2_per_mol_of_atoms": 1.7, "density_g_per_cm3": 17.93, "volume_Å3_per_atom": 14.78, "magnetic_order": "ferromagnetic", "kind_of_order_is_decided_in_this_method": true, "net_moment_μB_per_formula_unit": 3.23, "formation_energy_with_spin_orbit_eV_per_atom": -0.525, "band_gap_with_spin_orbit_eV": 0.0, "states_at_fermi_level_with_spin_orbit_per_eV_per_atom": 0.74, "dimensions_of_bonding": 3, "is_polar": false, "nearest_neighbours_Å": {"Pt–Pt": 2.75, "Ti–Pt": 2.75, "Co–Pt": 2.76}, "neighbours": {"Ti": "12 Pt (8 at 2.75 and 4 at 2.76 Å) [cuboctahedron]", "Co": "12 Pt at 2.76 Å [cuboctahedron]", "Pt1": "8 Pt at 2.75 Å, 2 Ti at 2.76 Å and 2 Co at 2.76 Å [cuboctahedron]", "Pt2": "2 Ti at 2.75 Å, 8 Pt (6 at 2.75 and 2 at 2.77 Å) and 2 Co at 2.76 Å [cuboctahedron]"}, "shortest_distances_of_other_pairs_Å": {"Ti–Ti": 3.88, "Co–Co": 3.88, "Ti–Co": 3.9}, "lowest_mixture_of_other_formulas": [{"formula": "CoPt2", "space_group": "I4/mmm", "share_of_atoms": 0.375, "formation_energy_eV_per_atom": -0.152, "structure_is_from": "Alexandria"}, {"formula": "TiPt5", "space_group": "Cmmm", "share_of_atoms": 0.375, "formation_energy_eV_per_atom": -0.663, "structure_is_from": "Alexandria"}, {"formula": "TiPt3", "space_group": "P6_3/mmc", "share_of_atoms": 0.25, "formation_energy_eV_per_atom": -0.919, "structure_is_from": "the Materials Project"}], "energy_above_that_mixture_meV_per_atom": -10}, "run_times": {"relaxation_and_ground_state": ["The learned potential PET-OMat, first guess at the structure, which DFT may not use (8 atoms): 8 s on 4 vCPUs (AMD EPYC).", "Our DFT code, r²SCAN single point, 9 runs: from 11 s (8 atoms, 72 k-points, spin-polarised) to 56 s (8 atoms, 784 k-points, spin-polarised) on 4 vCPUs, summing to 4.7 min.", "Our DFT code, r²SCAN single point, 5 runs (spin-polarised): from 15 s (16 atoms, 180 k-points, light settings) to 72 s (32 atoms, 224 k-points) on 16 vCPUs (AMD EPYC), summing to 3.1 min.", "Our DFT code, r²SCAN relaxation, 3 runs (spin-polarised): from 13 s (8 atoms, 300 k-points, 5 steps) to 1.9 min (32 atoms, 224 k-points, 4 steps) on 16 vCPUs (AMD EPYC), summing to 3.4 min.", "Our DFT code, r²SCAN single point (16 atoms, 192 k-points, spin-polarised, light settings): 45 s on 4 vCPUs (AMD EPYC).", "Our DFT code, r²SCAN single point with band energies (8 atoms, 896 k-points, bands at 194 k-points, spin-polarised): 18 s on 16 vCPUs (AMD EPYC).", "Our DFT code, r²SCAN single point with density of states (8 atoms, 250 k-points, 2,000-point k-mesh for the density of states, spin-polarised): 16 s on 16 vCPUs (AMD EPYC).", "Our DFT code, r²SCAN+SOC single point with density of states (8 atoms, 250 k-points, 2,000-point k-mesh for the density of states): 34 s on 16 vCPUs (AMD EPYC).", "Together these used 2.4 vCPU-hours."]}}